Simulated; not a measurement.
{"formula": "Ca3AlP3", "space_group": "Pnma", "property": "point defect", "of": {"defect": "P vacancy", "site": ["P", "4c", 0.24, 0.25, 0.6271]}, "method": {"name": "HSE06 supercell at one k-point, with the atoms held where r²SCAN left them after a search in PBEsol, and corrected for its size", "program": "VASP 6.6.1, with our DFT code for the band gap and the permittivities, and pydefect 0.10.1 for the correction", "known_error": "Seven anion vacancies' levels were 0.5 eV from measured ones on average."}, "notes": ["The remaining notes are on the crystal's structure and ground state.", "The gap in r²SCAN is typically 20 to 30% too narrow, by our tests."], "caution": "Some of these results are doubtful; see the notes after them.", "values": {"host_band_gap_eV": 1.56, "stable_charges": [3, 2, 1, 0], "further_charges_may_be_stable": true, "transition_levels": [{"charges": "+3/+2", "above_valence_band_eV": 0.3, "below_conduction_band_eV": 1.26}, {"charges": "+2/+1", "above_valence_band_eV": 0.5, "below_conduction_band_eV": 1.06}, {"charges": "+1/0", "above_valence_band_eV": 1.54, "below_conduction_band_eV": 0.02, "kind": "shallow donor"}]}, "structure": {"cell": {"a": 11.985, "b": 4.072, "c": 13.081}, "sites": [["Ca", "4c", 0.0716, 0.25, 0.1043], ["Ca", "4c", 0.2732, 0.25, 0.2902], ["Ca", "4c", 0.3548, 0.25, 0.001], ["Al", "4c", 0.0568, 0.25, 0.7027], ["P", "4c", 0.0414, 0.25, 0.3506], ["P", "4c", 0.0976, 0.25, 0.8822], ["P", "4c", 0.24, 0.25, 0.6271]], "relaxed_in": "r²SCAN", "starting_structure": "a calculated one from the Alexandria database"}, "ground_state": {"method": "r²SCAN", "program": "our DFT code", "energy_above_hull_meV_per_atom": 0, "magnetic_order": "none"}, "notes_on_the_results": {"notes": ["Charges from +3 to +1 were calculated, in a supercell of 84 atoms whose images lie 12.0 Å apart. There, at one mean-value k-point, away from Γ, VASP relaxed eight defect structures with PBEsol, and then, with r²SCAN, the best at each charge that the defect held. A relaxation stops, often at its first step in the second functional, once it is predicted to gain under 4 meV more in the first or 8 meV in the second, and that gain is counted. One that runs out of steps may have up to 50 meV left. The size correction (after Kumagai and Oba) uses a static permittivity of 15.0 to 16.9 by axis. Of three sites it is on the one that is lowest at a charge of +3, by 0.13 and 1.28 eV in PBEsol. Its other charges were started only there, and on another site its levels may differ.", "VASP then ran HSE06 on three of the defect's structures and on the perfect cell, with the atoms held. Those are the states that were stable in r²SCAN or might become so, and the hybrid hasn't tested any other charge. The valence-band top is the perfect cell's highest level, moved by r²SCAN's step from its k-point to the true top, and the gap of 1.6 eV is HSE06's by our DFT code.", "As the Fermi level rises through the gap, the defect's charge seems to go from +3 to +2, then +1, then 0. (+3/+2) lies 0.30 eV above the valence-band top and 1.26 eV below the conduction-band bottom. (+2/+1) lies 0.50 eV above the valence-band top and 1.06 eV below the conduction-band bottom. (+1/0) is shallow: no supercell had that charge, and a hydrogen-like model with a calculated band mass of 0.39 free-electron masses binds it by roughly 0.021 eV. No negative state was found to be stable in the gap.", "Counting from the valence-band top, the study from r²SCAN's energies, in the same gap, has (+3/+2) at 0.27 eV; (+2/+1) at 0.54 eV; (+1/0) shallow, about 0.021 eV from the conduction-band bottom by a hydrogen-like model.", "At a charge of +3, its nearest Al (at first 2.41 Å away) moves about 0.85 Å outwards, and its 2 nearest Ca (at first 2.86 Å away) move about 0.2 Å outwards. At a charge of +2, with one unpaired electron and 73% of the atoms' spin on one Al, three P and four Ca, its nearest Al (at first 2.41 Å away) moves about 0.35 Å outwards, and its 2 nearest Ca (at first 2.86 Å away) move about 0.1 Å outwards. At a charge of +1, its nearest Al (at first 2.41 Å away) moves about 0.1 Å inwards, and its 2 nearest Ca (at first 2.86 Å away) move about 0.05 Å outwards.", "No run was made at a charge of 0, so a deeper state there isn't ruled out. No run was made at a negative charge, since the search stops where PBEsol shows no level of the defect's own for more electrons, so such a state isn't ruled out. That near the valence-band top, and at so high a charge, (+3/+2) may not lie in the gap at all, given the error of the correction for the cell's size. No search was made for a distortion that traps its electron on the host's atoms, and one so light is taken to stay free.", "The study in r²SCAN has these doubts, which the hybrid hasn't tested. A separate search, for the crystal's doping limits, found this defect lower, with a formation energy at the valence-band top of −0.26 eV at a charge of +1, though perhaps on another site. So a stable charge or a level may be missing or wrong here.", "A shallow level's depth isn't the hybrid's own, since the model takes its mass and permittivity from the study in r²SCAN. The charge +2 is stable by only 0.10 eV, which is within this method's error, so it may not be stable at all.", "The remaining notes are on the crystal's structure and ground state.", "Learned potentials relaxed some other structures of this formula and put them higher, and DFT didn't calculate them, so one may still be lower."]}, "run_times": {"this_property": ["Our DFT code, r²SCAN single point (28 atoms, 20 k-points): 18 s on 4 vCPUs (AMD EPYC).", "Our DFT code, HSE06 single point (28 atoms, 24 k-points): 2.5 min on 32 vCPUs (AMD EPYC).", "Our DFT code, r²SCAN single point with band energies (28 atoms, 32 k-points, bands at 4 k-points): 25 s on 4 vCPUs (AMD EPYC).", "Our DFT code, r²SCAN DFPT Γ-point phonons, permittivity and Born charges with their ground state (28 atoms, 40 k-points, further k-points of its own for the field's response): 2.8 min on 16 vCPUs (AMD EPYC).", "pydefect, finite-size charge corrections, 14 runs: 2 to 3 s each on 4 vCPUs, summing to 34 s.", "Its runs, timed or not, include those on the perfect crystal, and the semilocal search for the defect's structures."]}}